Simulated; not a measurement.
{"formula": "CoAs2", "space_group": "P2_1/c", "property": "point defect", "of": {"defect": "S on As's site", "site": ["As", "4e", 0.1571, 0.1344, 0.8259]}, "method": {"name": "r²SCAN supercell at one k-point, searched from several starting structures in PBEsol, corrected for its size, and set against HSE06's band edges", "program": "VASP 6.6.1, with our DFT code for the band edges and the permittivity, and pydefect 0.10.1 for the correction", "known_error": "Twenty donors' levels were 0.15 eV from measured ones on average, but the seven deeper than 0.1 eV were 0.4 off and the worst 1.4; formation energies were 0.5 eV off for Schottky and Frenkel pairs, nearly all in halides, and a like calculation of neutral oxygen vacancies was 0.8 eV off."}, "notes": ["Aligned by the mean electrostatic potential, HSE06's valence-band top lies 0.24 eV below r²SCAN's, and its conduction-band bottom 0.18 eV below r²SCAN's, whose gap is 0.22 eV with the supercell's settings. Unless it is said below, a deep level stays put while those edges move, so its depth changes by that edge's shift.", "Only the nearest neighbours are listed, so longer bonds may be left out. HSE06 may make the gap of a non-magnetic compound of Co far too wide, as it does pyrite's by over 1 eV, so levels may lie nearer one edge or both than is given. The edges' error also passes into the formation energies of charged states, and of those with a shallow or localised carrier."], "caution": "Some of these results are doubtful; see the notes after them.", "structure": {"cell": {"a": 5.886, "b": 5.847, "c": 5.937, "beta": 115.78}, "sites": [["Co", "4e", 0.2286, 0.0012, 0.2157], ["As", "4e", 0.1571, 0.1344, 0.8259], ["As", "4e", 0.3459, 0.6324, 0.1335]], "relaxed_in": "r²SCAN", "starting_structure": "a measured one from the Crystallography Open Database"}, "values": {"host_band_gap_eV": 0.28, "stable_charges": [1, 0], "transition_levels": [{"charges": "+1/0", "above_valence_band_eV": 0.27, "below_conduction_band_eV": 0.01, "kind": "shallow donor"}], "formation_energy_with_fermi_level_at_valence_band_top_eV": {"+1": 0.0, "0": 0.27}, "formation_energy_with_fermi_level_in_mid_gap_eV": 0.14, "growth_for_these_energies": {"favours_the_defect": "most", "chemical_potentials_from_elements_at_0_K_eV": {"S": -0.92, "As": -0.31}, "in_equilibrium_with": ["solid CoAsS from the Materials Project"]}}, "ground_state": {"method": "r²SCAN", "program": "our DFT code", "energy_above_hull_meV_per_atom": 0, "magnetic_order": "none"}, "notes_on_the_results": {"notes": ["Charges from +1 to −1 were calculated, in a supercell of 72 atoms whose images lie 10.7 Å apart. There, at one mean-value k-point, away from Γ, VASP relaxed nine defect structures with PBEsol, and then, with r²SCAN, the best at each charge that the defect held. A relaxation stops, often at its first step in the second functional, once it is predicted to gain under 4 meV more in the first or 8 meV in the second, and that gain is counted. One that runs out of steps may have up to 50 meV left. The size correction (after Kumagai and Oba) uses a static permittivity of 32 to 39 by axis, from our DFT code's perturbation theory with r²SCAN. That functional gives this crystal a direct gap of only 0.30 eV, so the permittivity is a rough one, from a coarse k-mesh that avoids the points of high symmetry. Of two sites it is on the one that is lowest at a charge of +1, by 0.23 eV in PBEsol. Its other charges were started only there, and on another site its levels may differ.", "The level (+1/0) is shallow: no deeper state of its electron was found by a search that began in PBEsol, and a hydrogen-like model with a calculated band mass of 0.84 free-electron masses binds it by under 0.01 eV.", "At a charge of +1, it has 3 Co at 2.19 to 2.27 Å and 1 As at 2.46 Å, where As had 3 Co at 2.31 Å and 1 As at 2.47 Å.", "This method can miss carriers that trap themselves on low-spin Co in its oxides, so it may miss one on Co here, and a shallow level may in truth be deep. At a charge of −1 the extra electrons spread widely from each of the search's usual starting structures that settled in PBEsol, whose conduction band lies too low. So four distorted starting structures were relaxed again at a k-point where that band lies 0.09 eV higher. None gave a settled structure with those electrons localised in the gap. A DX centre isn't ruled out.", "The remaining notes are on the crystal's structure and ground state.", "In r²SCAN, a gap as narrow as this crystal's is often half the real one, or less."]}, "run_times": {"this_property": ["Our DFT code, r²SCAN single point (12 atoms, 48 k-points): 10 s on 4 vCPUs (AMD EPYC).", "Our DFT code, HSE06 single point with band energies, 2 runs (12 atoms, 96 k-points): 3.5 min (bands at 5 k-points) and 4.3 min (bands at 7 k-points) on 16 vCPUs (AMD EPYC).", "Our DFT code, r²SCAN single point with band energies (12 atoms, 5×5×5 k-mesh, bands at 4 k-points): 11 s on 4 vCPUs (AMD EPYC).", "Our DFT code, r²SCAN DFPT permittivity and Born charges with their ground state (12 atoms, 48 k-points): 5.2 min on 16 vCPUs (AMD EPYC).", "Our DFT code, r²SCAN DFPT Γ-point phonons with their ground state (12 atoms, 48 k-points): 21 min on 16 vCPUs (AMD EPYC).", "pydefect, finite-size charge corrections, 8 runs: 2 s each on 4 vCPUs (Intel Xeon), summing to 16 s.", "Its runs, timed or not, include those on the perfect crystal, and any on an element, but not those behind its hull of competing phases."]}}